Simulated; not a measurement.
{"formula": "Cs2CdSn3Se8", "space_group": "P2_12_12_1", "property": "relaxed structure and ground state", "method": {"name": "LAK", "program": "VASP 6.6.1", "in_general": "The crystal is relaxed with density functional theory in VASP, a plane-wave PAW code, using LAK, a meta-GGA functional, with spin. DFT starts from a learned potential's guess (PET-MAD or PET-OMat) where that lies near the starting structure, and from the starting structure too where the guess goes far. A few collinear magnetic orders are tried wherever a moment survives, and the relaxation keeps the starting symmetry unless such an order lowers it. All this is at 0 K, for perfectly ordered crystals, without zero-point energy, spin–orbit coupling, a Hubbard U or long-range dispersion forces. VASP gives the energies, forces and stresses, and our own optimiser moves the atoms and the cell, with the stress corrected for the finite cutoff."}, "values": {"volume_Å3_per_atom": 36.47, "density_g_per_cm3": 4.44, "formation_energy_eV_per_atom": -0.77, "band_gap_eV": 1.76, "least_direct_gap_eV": 1.76, "magnetic_order": "none"}, "structure": {"cell": {"a": 8.154, "b": 13.164, "c": 19.027}, "sites": [["Cs", "4a", 0.2467, 0.193, 0.1572], ["Cs", "4a", 0.2509, 0.8719, 0.051], ["Cd", "4a", 0.0196, 1, 0.3459], ["Sn", "4a", 0.0118, 0.4765, 0.6543], ["Sn", "4a", 0.2364, 0.4314, 0.9851], ["Sn", "4a", 0.2365, 0.4466, 0.3236], ["Se", "4a", 0.0044, 0.1095, 0.9484], ["Se", "4a", 0.0089, 0.0992, 0.7372], ["Se", "4a", 0.0218, 0.8792, 0.2305], ["Se", "4a", 0.0284, 0.8752, 0.4599], ["Se", "4a", 0.2342, 0.6313, 0.1579], ["Se", "4a", 0.2363, 0.6229, 0.9515], ["Se", "4a", 0.2366, 0.8629, 0.8501], ["Se", "4a", 0.2332, 0.6381, 0.3583]], "relaxed_in": "LAK", "starting_structure": "a measured one from the Crystallography Open Database", "before_relaxation": {"space_group": "P2_12_12_1", "cell": {"a": 7.934, "b": 12.734, "c": 18.539}, "sites": [["Cs", "4a", 0.2448, 0.1832, 0.1571], ["Cs", "4a", 0.2498, 0.8736, 0.0512], ["Cd", "4a", 0.0209, 0.9972, 0.3468], ["Sn", "4a", 0.01, 0.4796, 0.6529], ["Sn", "4a", 0.2336, 0.427, 0.9847], ["Sn", "4a", 0.2373, 0.4468, 0.3217], ["Se", "4a", 0.0069, 0.115, 0.9499], ["Se", "4a", 0.0128, 0.1049, 0.7381], ["Se", "4a", 0.0255, 0.8781, 0.2302], ["Se", "4a", 0.0344, 0.8698, 0.4599], ["Se", "4a", 0.2333, 0.6292, 0.1587], ["Se", "4a", 0.2357, 0.6217, 0.9516], ["Se", "4a", 0.2375, 0.8613, 0.8516], ["Se", "4a", 0.241, 0.6423, 0.3559]]}}, "measured": ["Measured at an unlisted temperature: a = 7.934 Å, b = 12.734 Å and c = 18.539 Å (Morris et al., Chemistry of Materials, 2013; COD 4001813). The relaxed volume is 9.0% larger. In the measured cell, the relaxed fractional coordinates put every atom within 0.13 Å of its measured place. One Cs atom's nearest Cs in the measured crystal lies at 4.40 Å, and in the relaxed one those two lie 4.69 Å apart. Either the calculation or the measurement may be at fault, since published coordinates are often much less sure than the cell."], "notes_on_the_results": {"notes": ["Relaxed Cs₂CdSn₃Se₈: space group P2_12_12_1, 56 atoms in the primitive cell, 36.47 Å³ per atom, 4.44 g/cm³", "Neighbours: Cs1 has 8 Se at 3.75 to 4.31 Å [2 more Se at 4.57 to 4.59 Å]. Cs2 has 9 Se at 3.77 to 4.20 Å. Cd has 4 Se at 2.69 to 2.72 Å [CdSe₄ tetrahedron, angles 98 to 115°]. Sn1, Sn2 and Sn3 have 4 Se at 2.51 to 2.63 Å [SnSe₄ tetrahedron, angles 96 to 118°]. Se1, Se2 and Se8 have 2 Sn at 2.58 to 2.63 Å (84 to 101° apart) and 2 Cs at 3.90 to 4.31 Å. Se3 and Se7 have 1 Sn at 2.51 to 2.52 Å, 1 Cd at 2.69 to 2.71 Å (Sn–Se–Cd 97 to 101°) and 2 Cs at 3.75 to 3.92 Å. Se4 has 1 Sn at 2.51 Å, 1 Cd at 2.72 Å (Sn–Se–Cd 98°) and 3 Cs (1 at 3.97, 1 at 4.16 and 1 at 4.27 Å). Se5 has 1 Sn at 2.51 Å, 1 Cd at 2.70 Å (Sn–Se–Cd 106°) and 1 Cs at 3.77 Å. Se6 has 2 Sn at 2.60 and 2.61 Å (84° apart) and 3 Cs (1 at 3.79, 1 at 3.96 and 1 at 4.20 Å). The shortest Sn–Sn distance is 3.47 Å and Cd–Sn 3.91 Å.", "Formation energy: −0.770 eV per atom, from bcc Cs (space group Im-3m), hcp Cd (space group P6_3/mmc), grey Sn (space group Fd-3m) and trigonal Se (space group P3_121).", "Magnetism: no moments survive from a start with parallel spins.", "Band gap (LAK): 1.76 eV, direct, at Γ."]}, "run_times": {"this_calculation": ["The learned potential PET-MAD, first guess at the structure, which DFT may not use (56 atoms): 19 s on 4 vCPUs (AMD EPYC).", "VASP, LAK single point (56 atoms, 4 k-points, spin-polarised, light settings): 44 min on 16 vCPUs (Intel Xeon).", "The learned potential PET-OMat, finite-difference Hessian to precondition DFT's relaxation, 3 runs (56 atoms): 19 to 38 s each on 4 vCPUs, summing to 84 s.", "VASP, LAK relaxation, 2 runs (56 atoms, 4 k-points): 4.9 h (14 steps) and 5.1 h (20 steps) on 16 vCPUs.", "VASP, LAK relaxation (56 atoms, 12 k-points, 9 steps): 2.4 h on 32 vCPUs (Intel Xeon).", "VASP, LAK single point with band energies (56 atoms, 6 k-points, bands at 64 k-points): 4.4 h on 16 vCPUs (Intel Xeon).", "Together these used 318 vCPU-hours."]}}